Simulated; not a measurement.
{"formula": "C7H6CuMo2N4O7", "space_group": "P-1", "property": "relaxed structure and formation energy", "method": {"name": "r²SCAN+rVV10", "program": "dft", "known_error": "On molecular and organic crystals with hydrogen in our tests, none with a Hubbard U, it put 14 formation energies 0.1 eV per atom below their measured enthalpies, and made volumes 5% too small, on average. Its competing phases and elements may have used any of our builds. Put on one zero, their energies agreed within 0.13 meV per atom in nine of ten, but about one magnetic run in fifty ended in another state."}, "notes": ["The hull is built from a list of measured and predicted phases of these elements, in the same method. Most of those were relaxed by a learned potential and then loosely by DFT, which in a few left the potential's cell as it was.", "In our tests the cohesive energies of 22 transition metals missed by 0.4 eV per atom on average, and a compound carries its elements' errors in proportion.", "The formation energy leaves out zero-point energy, which matters with so much hydrogen, and in our tests those of compounds rich in N–H bonds lay 0.06 to 0.19 eV per atom below their measured enthalpies.", "An organic compound can lie far above the hull and still keep, since its bonds change only over high barriers.", "The groups are judged by their atoms' distances, and leave out bonds to metals.", "A label such as Mo1 counts that element's sites, in the structure's order.", "Our list of phases has no other structure of this formula, so none was compared.", "r²SCAN binds monovalent Cu in oxides too weakly against divalent Cu and the metal, by about 0.1 eV for each Cu atom in our test against measurement. So it makes Cu₂O unstable against CuO and Cu, though the real one is stable.", "Without a U, the gap in r²SCAN+rVV10 of a compound with moments on an open d shell can be several times too narrow.", "r²SCAN+rVV10 can choose the wrong magnetic order, or give one to a crystal that really has none."], "structure": {"cell": {"a": 5.088, "b": 9.415, "c": 12.194, "alpha": 110.54, "beta": 94.09, "gamma": 90.74}, "sites": [["Cu", "2i", 0.2483, 0.0719, 0.1193], ["Mo", "2i", 0.1728, 0.0662, 0.7229], ["Mo", "2i", 0.3713, 0.1177, 0.4395], ["C", "2i", 0.0361, 0.6557, 0.7192], ["C", "2i", 0.0667, 0.5007, 0.6646], ["C", "2i", 0.1963, 0.7355, 0.0229], ["C", "2i", 0.2744, 0.5477, 0.2335], ["C", "2i", 0.306, 0.3926, 0.182], ["C", "2i", 0.3114, 0.6096, 0.9486], ["C", "2i", 0.4958, 0.3281, 0.0991], ["O", "2i", 0.0436, 0.1605, 0.4126], ["O", "2i", 0.0543, -0.0029, 0.8297], ["O", "2i", 0.1227, 0.8777, 0.3373], ["O", "2i", 0.3148, 0.2409, 0.8062], ["O", "2i", 0.3398, 0.0447, 0.5685], ["O", "2i", 0.4883, 0.9265, 0.7078], ["O", "2i", 0.485, 0.7069, 0.4841], ["N", "2i", 0.0913, 0.5949, 0.3092], ["N", "2i", 0.1516, 0.2926, 0.2077], ["N", "2i", 0.3136, 0.8637, 0.0194], ["N", "2i", 0.4991, 0.175, 0.055], ["H", "2i", 0.0354, 0.7421, 0.077], ["H", "2i", 0.0832, 0.716, 0.3442], ["H", "2i", 0.1642, 0.738, 0.7037], ["H", "2i", 0.2137, 0.4527, 0.603], ["H", "2i", 0.2662, 0.4907, 0.9303], ["H", "2i", 0.3942, 0.6338, 0.2174]], "relaxed_in": "r²SCAN+rVV10", "before_relaxation": {"source": "a measured one from the Crystallography Open Database", "space_group": "P-1", "cell": {"a": 5.129, "b": 9.77, "c": 12.542, "alpha": 110.8, "beta": 93.72, "gamma": 90.44}, "sites": [["Cu", "2i", 0.2501, 0.0712, 0.1193], ["Mo", "2i", 0.1884, 0.0587, 0.7232], ["Mo", "2i", 0.3642, 0.1074, 0.44], ["C", "2i", 0.0284, 0.661, 0.72], ["C", "2i", 0.0566, 0.5106, 0.6698], ["C", "2i", 0.2036, 0.745, 0.0244], ["C", "2i", 0.2732, 0.5307, 0.2313], ["C", "2i", 0.3058, 0.3826, 0.1817], ["C", "2i", 0.3181, 0.6233, 0.9514], ["C", "2i", 0.4959, 0.3178, 0.0978], ["O", "2i", 0.0425, 0.1474, 0.4078], ["O", "2i", 0.047, 0.0007, 0.8241], ["O", "2i", 0.1279, 0.8792, 0.3384], ["O", "2i", 0.3101, 0.2282, 0.8006], ["O", "2i", 0.3323, 0.0417, 0.5676], ["O", "2i", 0.4915, 0.9342, 0.7074], ["O", "2i", 0.499, 0.7256, 0.4895], ["N", "2i", 0.0935, 0.5845, 0.3067], ["N", "2i", 0.1563, 0.2847, 0.2065], ["N", "2i", 0.3145, 0.8695, 0.0197], ["N", "2i", 0.4988, 0.1695, 0.0554], ["H", "2i", 0.0697, 0.7424, 0.0702], ["H", "2i", 0.0759, 0.6774, 0.3387], ["H", "2i", 0.1388, 0.7247, 0.7024], ["H", "2i", 0.1844, 0.4759, 0.6182], ["H", "2i", 0.2802, 0.5252, 0.9382], ["H", "2i", 0.3785, 0.5951, 0.2121]]}}, "values": {"formation_energy_eV_per_atom": -0.664, "energy_above_hull_meV_per_atom": 199, "cohesive_energy_eV_per_atom": 5.23, "band_gap_eV": 1.8, "gap_is_direct": false, "least_direct_gap_eV": 1.83, "density_g_per_cm3": 3.13, "volume_Å3_per_atom": 10.1, "magnetic_order": "antiferromagnetic", "kind_of_order_is_decided_in_this_method": true, "net_moment_μB_per_formula_unit": 0.0, "covalent_groups_of_non_metals_per_formula_unit": {"C7H6N4": 1}, "dimensions_of_bonding": 2, "is_polar": false, "nearest_neighbours_Å": {"N–H": 1.07, "C–H": 1.08, "C–N": 1.33, "N–N": 1.33, "O–H": 1.56, "Mo–O": 1.71, "Cu–O": 1.89}, "neighbours": {"Cu": "2 O at 1.89 and 2.41 Å and 3 N (2 at 1.96 and 1 at 2.06 Å) [CuO₂N₃ square pyramid]", "Mo1": "6 O (3 at 1.72 to 1.79, 2 at 2.07 and 1 at 2.39 Å) [MoO₆ octahedron, uneven bonds, angles 72 to 103°]", "Mo2": "6 O (5 at 1.71 to 2.12 and 1 at 2.45 Å) [MoO₆ octahedron, uneven bonds, angles 71 to 108°]", "C1, C2, C3 and C4": "1 H at 1.08 to 1.09 Å, 1 N at 1.33 to 1.35 Å and 1 C at 1.38 to 1.39 Å (N–C–C 110 to 121°)", "C5 and C7": "1 N at 1.35 Å and 2 C at 1.39 to 1.43 Å", "C6": "1 H at 1.08 Å and 2 C at 1.38 and 1.40 Å (C–C–C 103°)", "O1": "2 Mo at 1.76 and 2.39 Å (107° apart)", "O2": "1 Mo at 1.78 Å and 1 Cu at 1.89 Å (Mo–O–Cu 145°)", "O3": "1 H at 1.56 Å (bonded to another atom) and 2 Mo at 1.79 and 2.45 Å (Mo–O–Mo 104°)", "O4 and O7": "1 Mo at 1.71 to 1.72 Å", "O5": "3 Mo (1 at 1.94, 1 at 2.07 and 1 at 2.12 Å)", "O6": "2 Mo at 1.89 and 2.07 Å (111° apart) and 1 Cu at 2.41 Å", "N1": "1 H at 1.07 Å and 2 C at 1.33 Å (C–N–C 123°)", "N2": "2 C at 1.33 and 1.35 Å (119° apart) and 1 Cu at 2.06 Å", "N3 and N4": "1 N at 1.33 Å, 1 C at 1.35 Å (N–N–C 108 to 109°) and 1 Cu at 1.96 Å", "H1, H3, H4, H5 and H6": "1 C at 1.08 to 1.09 Å", "H2": "1 N at 1.07 Å, facing 1 O at 1.56 Å (N–H···O 153°)"}, "shortest_distances_of_other_pairs_Å": {"Mo–Mo": 3.26, "Cu–Mo": 3.5, "Cu–Cu": 3.58}, "lowest_mixture_of_other_formulas": [{"formula": "NH4HCO3", "space_group": "Pccn", "share_of_atoms": 0.278, "formation_energy_eV_per_atom": -0.965, "structure_is_from": "the Materials Project"}, {"formula": "MoO2", "space_group": "P2_1/c", "share_of_atoms": 0.222, "formation_energy_eV_per_atom": -2.156, "structure_is_from": "the Materials Project"}, {"formula": "C", "share_of_atoms": 0.218}, {"formula": "NH4CH2O2N", "space_group": "Ibam", "share_of_atoms": 0.153, "formation_energy_eV_per_atom": -0.731, "structure_is_from": "the Materials Project"}, {"formula": "N2", "space_group": "P4_2/mnm", "share_of_atoms": 0.093, "formation_energy_eV_per_atom": -0.047, "structure_is_from": "the Materials Project"}, {"formula": "Cu", "share_of_atoms": 0.037}], "energy_above_that_mixture_meV_per_atom": 199}, "measured": ["Measured at an unlisted temperature: a = 5.129 Å, b = 9.770 Å, c = 12.542 Å, α = 110.80°, β = 93.72° and γ = 90.44° (Qi et al., Crystal Growth & Design, 2014; COD 4512190). The relaxed volume is 7.0% smaller. In the measured cell, the relaxed fractional coordinates put every atom but H within 0.19 Å of its measured place, and every H within 0.37 Å. A measured place of H is often rough, above all where it was found with X-rays, which hardly see H and put it too near the atom that it is bonded to."], "notes_on_the_results": {"notes": ["DFT reaches this structure both by itself and after a learned potential has taken the relaxation's first steps. No distortion of lower symmetry was looked for, except any that an order of spins or orbitals brings, so the crystal may be unstable against one.", "Its volume ends 7% smaller than in the measured structure from which it began. The calculation leaves out thermal and zero-point expansion.", "Through its 2 O and 3 N, Cu shares corners with 3 Mo. Through its 6 O, Mo1 shares edges with 2 Mo, and corners with 2 Cu and 1 Mo (Mo–O–Mo 148°). Through its 6 O, Mo2 shares edges with 3 Mo, and corners with 1 Cu and 1 Mo (Mo–O–Mo 148°). That count leaves out C.", "The strongest bonds, judged by their lengths, form layers, and the shortest contact between those is O–H at 1.56 Å. Between atoms other than H it is O–N at 2.56 Å.", "The formation energy is relative to fcc Cu, bcc Mo, graphite, O₂ molecules, N₂ molecules and H₂ molecules.", "The band gap is indirect, from the zone-boundary point k = (0.5, 0, 0) to the zone-boundary point k = (0.5, −0.5, 0). The least direct gap lies at the zone-boundary point k = (0.5, −0.5, 0). Here k is in the reciprocal axes of the conventional cell."]}, "run_times": {"relaxation_and_ground_state": ["The learned potential PET-MAD, first guess at the structure, which DFT may not use (54 atoms): 43 s on 4 vCPUs (AMD EPYC).", "r²SCAN+rVV10 single point, 23 runs: from 10 s (54 atoms, 24 k-points, light settings) to 40 s (108 atoms, 12 k-points, spin-polarised, light settings) on 16 vCPUs (AMD EPYC), summing to 9.7 min.", "r²SCAN+rVV10 relaxation, 7 runs (54 atoms): from 17 s (36 k-points, 2 steps) to 1.9 min (84 k-points, spin-polarised, 2 steps) on 16 vCPUs (AMD EPYC), summing to 8.3 min.", "r²SCAN+rVV10 single point with band energies, 2 runs (54 atoms, 84 k-points, bands at 82 k-points, spin-polarised): 2.3 to 3.0 min each on 16 vCPUs (AMD EPYC).", "Together these used 6.3 vCPU-hours."]}}